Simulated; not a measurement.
{"material": "Ga on Ga₂AsSb(001)", "family": "semiconductors under one contact", "design": {"semiconductor": "Ga2AsSb", "face": "(001)", "contact": "Ga"}, "name": "Ga on Ga₂AsSb(001)", "semiconductor": "Ga2AsSb", "semiconductor_face": "(001)", "contact": "Ga", "contact_structure": "α-gallium", "contact_space_group": "Cmce", "spin": "none, so any magnetic order is left out", "terminating_element": null, "segregated_element": null, "method": "Periodic cells of alternating semiconductor and contact, each with two interfaces and its own orientation of the contact, which takes the strain. The learned potential PET-MAD chose each cell's endings and arrangement. Our DFT code then relaxed all but the semiconductor's middle in r²SCAN (PAW, 480 eV). A barrier joins r²SCAN's Fermi level to the bulk's HSE06 band edges through the electrostatic potential in that middle, with spin–orbit coupling in the valence edge. It and the interface energy are means of the cell's two interfaces. The interface energy is against the bulk semiconductor and the strained contact, whose strain energy is the learned potential's, at the chemical potentials given, and against the pure element for any added atoms. A relaxation has settled once its forces are under 0.12 eV/Å and the next step promises under 0.03 eV, or once they are under 0.35 eV/Å and two steps have gained under 0.03 eV.", "check_against_measurements": {"summary": "The calculated electron barriers were compared with 84 published values, for cleanly laid metals and a few silicides on 16 semiconductors, and their difference between two semiconductors under one contact was 0.42 eV off (root mean square), or 0.38 eV without two partly finished cases. Diamond, SiC, GaN and ZnO were then set aside, as their barriers had been 0.6 to 1.2 eV off in separate checks of changing the contact, and on the other eleven it was 0.30 eV off, against 0.58 eV for predicting none, with barriers that were 0.16 eV too low on average, and nearly 0.4 eV on ZnS, ZnTe and CdTe. The difference between two contacts on one III–V crystal was worse than predicting none, and so was that between two nitrides or other such compounds on Si or Ge. On Ge, counting a later comparison, six of the seven contacts that were calculated under 0.35 eV measure 0.49 to 0.60. The ordered alloys, InAs, GaSb, AlSb, AlP, BP, BAs, BeTe, CdSe, the polar faces of CdS, compound contacts on any of these but Si and Ge, hole barriers, interface energies and the effect of changing the face are unchecked.", "properties": {"electron barrier": {"bar": "missed, with an error in a change of 0.42 eV, against a bar of 0.40 and 1.50 for predicting no change, once two partly finished cases are counted", "least_change_taken_as_resolved": "0.45 eV"}}, "failed": {"a barrier's change between two contacts on one III–V crystal": "an error in a change of 0.22 eV, against a bar of 0.40 and 0.17 for predicting no change", "a barrier's change between two nitrides or other such compounds on Si or Ge": "an error in a change of 0.36 eV, against a bar of 0.40 and 0.26 for predicting no change"}}, "notes": ["arsenic's chemical potential is against its layers as r²SCAN relaxed them, which lie much further apart than in grey arsenic", "every interface is clean and at 0 K; the search lets the outer 3 to 4 Å of each crystal mix, which for a reactive metal can take up most or all of the contact, as that may be only 11 Å thick", "the search is short and can miss the lowest arrangement, and the barriers have no image lowering or band bending", "the k-mesh is shifted to leave out the zone's centre, so states at a band's very edge aren't sampled; a negative barrier means that the Fermi level lies in the band, and its size is rough", "VASP supplied the band edges' small steps from the k-mesh to the true extrema, and the spin–orbit shift", "Ga₂AsSb is an ordered crystal, which stands for the alloy with equal parts", "a parent compound's calculated gap is 0.2 to 0.4 eV too narrow, so this crystal's is probably narrower than the real alloy's"], "caution": "Some of these results are doubtful; see the notes after them.", "electron_barrier_eV": 0.28, "hole_barrier_eV": 0.13, "hse06_band_gap_eV": 0.41, "interface_energy_J_per_m2": 0.53, "values_are": "means over the cells", "cells_without_a_result": 0, "barrier_standard_error_eV": 0.07, "barrier_standard_error_is": "from the 0.14 eV by which such a contact's cells usually scatter", "chemical_potentials_against_the_elements_eV": {"Ga": 0.0, "As": -0.61, "Sb": -0.61}, "cells": [{"contact_face": "(010)", "contact_strains_percent": [4.5, 3.2], "area_angstrom2": 87.2, "formula": "As26Ga110Sb20", "electron_barrier_eV": 0.27, "hole_barrier_eV": 0.14, "interface_energy_J_per_m2": 0.55, "k_mesh": [4, 4, 1], "largest_force_eV_per_angstrom": 0.062, "relaxation_settled": true, "thickest_mixed_layer_angstrom": 0.0, "contact_atoms": 60, "contact_atoms_over_3.6_angstrom_from_the_semiconductors": 40, "structure_from_the_learned_potential": {"lattice_angstrom": [[4.176, 8.351, 0.0], [-8.351, 4.176, 0.0], [4.533, 1.279, 41.819]], "species": ["Ga", "Ga", "Ga", "Ga", "Ga", "Ga", "Ga", "Ga", "Ga", "Ga", "Ga", "Ga", "Ga", "Ga", "Ga", "Ga", "Ga", "Ga", "Ga", "Ga", "As", "As", "As", "As", "As", "Ga", "Ga", "Ga", "Ga", "Ga", "Sb", "Sb", "Sb", "Sb", "Sb", "Ga", "Ga", "Ga", "Ga", "Ga", "As", "As", "As", "As", "As", "Ga", "Ga", "Ga", "Ga", "Ga", "Sb", "Sb", "Sb", "Sb", "Sb", "Ga", "Ga", "Ga", "Ga", "Ga", "As", "As", "As", "As", "As", "Ga", "Ga", "Ga", "Ga", "Ga", "Sb", "Sb", "Sb", "Sb", "Sb", "Ga", "Ga", "Ga", "Ga", "Ga", "As", "As", "As", "As", "As", "Ga", "Ga", "Ga", "Ga", "Ga", "Sb", "Sb", "Sb", "Sb", "Sb", "Ga", "Ga", "Ga", "Ga", "Ga", "As", "As", "As", "As", "As", "Ga", "Ga", "Ga", "Ga", "Ga", "Ga", "As", "Ga", "Ga", "Ga", "Ga", "Ga", "Ga", "Ga", "Ga", "Ga", "Ga", "Ga", "Ga", "Ga", "Ga", "Ga", "Ga", "Ga", "Ga", "Ga", "Ga", "Ga", "Ga", "Ga", "Ga", "Ga", "Ga", "Ga", "Ga", "Ga", "Ga", "Ga", "Ga", "Ga", "Ga", "Ga", "Ga", "Ga", "Ga", "Ga", "Ga", "Ga", "Ga", "Ga", "Ga"], "cartesian_positions_angstrom": [[-4.28, 8.303, -16.275], [-4.068, 4.23, -16.218], [-1.954, 2.279, -16.26], [1.968, 6.087, -16.278], [-8.035, 4.273, -16.163], [-2.089, 10.451, -16.145], [-0.402, 8.286, -16.158], [-2.218, 6.249, -16.149], [-6.202, 6.302, -16.155], [-0.003, 4.168, -16.208], [-4.296, 10.464, -14.69], [-4.041, 2.064, -14.678], [-0.089, 6.194, -14.584], [-4.229, 6.278, -14.501], [0.049, 2.157, -14.548], [-4.175, 8.404, -13.208], [-4.18, 4.137, -13.21], [0.047, 8.357, -13.244], [-4.21, 12.513, -13.234], [0.0, 4.191, -13.109], [-2.061, 8.376, -11.877], [-6.284, 4.159, -11.866], [-6.242, 8.38, -11.797], [2.092, 8.351, -11.833], [-2.113, 4.164, -11.802], [-6.262, 6.255, -10.468], [-2.093, 6.286, -10.471], [-2.086, 10.441, -10.466], [-2.098, 2.085, -10.435], [2.093, 6.277, -10.426], [-4.176, 6.266, -8.878], [0.004, 2.083, -8.873], [-0.012, 6.272, -8.87], [-4.164, 10.442, -8.862], [-0.011, 10.441, -8.862], [-4.174, 4.182, -7.287], [-4.178, 8.351, -7.286], [0.003, 0.003, -7.282], [-0.0, 4.177, -7.291], [-0.003, 8.354, -7.281], [-6.264, 4.176, -5.906], [2.088, 4.176, -5.906], [2.088, 8.351, -5.906], [-2.088, 4.176, -5.906], [-2.088, 8.351, -5.906], [-2.088, 10.439, -4.532], [-6.264, 6.264, -4.532], [2.088, 6.264, -4.532], [-2.088, 2.088, -4.532], [-2.088, 6.264, -4.532], [-4.176, 2.088, -2.952], [-4.176, 6.264, -2.952], [-4.176, 10.439, -2.952], [0.0, 2.088, -2.952], [0.0, 6.264, -2.952], [-4.176, 4.176, -1.374], [-4.176, 8.351, -1.374], [0.0, 0.0, -1.374], [0.0, 4.176, -1.374], [0.0, 8.351, -1.374], [-6.264, 4.176, -0.0], [2.088, 4.176, -0.0], [2.088, 8.351, -0.0], [-2.088, 4.176, -0.0], [-2.088, 8.351, -0.0], [-2.088, 10.439, 1.374], [-6.264, 6.264, 1.374], [2.088, 6.264, 1.374], [-2.088, 2.088, 1.374], [-2.088, 6.264, 1.374], [-4.176, 2.088, 2.953], [-4.176, 6.264, 2.953], [-4.176, 10.439, 2.953], [0.0, 2.088, 2.953], [0.0, 6.264, 2.953], [-4.176, 4.176, 4.532], [-4.176, 8.351, 4.532], [0.0, 0.0, 4.532], [0.0, 4.176, 4.532], [0.0, 8.351, 4.532], [-6.264, 4.176, 5.905], [2.088, 4.176, 5.905], [2.088, 8.351, 5.905], [-2.088, 4.176, 5.905], [-2.088, 8.351, 5.905], [-2.085, 10.441, 7.279], [-6.267, 6.267, 7.284], [2.084, 6.265, 7.284], [-2.086, 2.087, 7.289], [-2.101, 6.262, 7.282], [-0.012, 6.26, 8.864], [-4.177, 2.093, 8.872], [0.004, 2.089, 8.877], [-4.185, 6.24, 8.873], [-4.171, 10.442, 8.856], [0.01, 8.347, 10.439], [-8.315, 4.169, 10.453], [-0.025, 4.183, 10.459], [-4.18, 8.348, 10.42], [-4.193, 4.163, 10.483], [2.113, 8.397, 11.79], [-6.257, 8.344, 11.795], [-2.095, 8.364, 11.818], [-6.26, 4.112, 11.896], [-2.114, 4.178, 11.87], [2.15, 6.294, 13.085], [-2.193, 6.308, 13.174], [-6.278, 6.256, 13.174], [-2.025, 10.349, 13.3], [-2.152, 2.084, 13.25], [-4.208, 10.34, 14.632], [-0.018, 2.122, 14.489], [0.016, 6.394, 14.392], [-4.268, 6.365, 14.645], [-4.077, 1.824, 14.764], [-1.997, 5.818, 15.918], [-2.083, 10.89, 16.005], [-8.143, 4.362, 15.993], [-0.018, 4.108, 15.945], [1.929, 5.95, 15.974], [-3.861, 4.027, 16.133], [-4.521, 8.296, 16.423], [0.249, 8.196, 16.354], [-5.798, 5.787, 16.697], [-1.684, 7.124, 18.106], [-5.865, 9.363, 18.5], [-3.722, 2.985, 18.459], [-7.751, 5.188, 18.468], [-4.043, 5.602, 18.629], [0.165, 3.676, 18.377], [-1.881, 9.905, 18.317], [2.523, 7.934, 17.822], [0.305, 6.062, 19.718], [-3.691, 8.228, 19.444], [-1.592, 1.932, 19.603], [-5.84, 3.923, 19.895], [-1.923, 4.66, 19.814], [-6.08, 6.864, 19.873], [0.342, 8.694, 19.27], [-4.031, 11.017, 19.608], [-2.697, 5.242, 22.129], [-7.082, 7.116, 22.2], [-0.497, 9.172, 21.767], [-4.611, 11.377, 22.017], [-4.906, 3.582, 22.229], [-0.941, 1.469, 21.975], [-3.06, 7.876, 21.888], [1.217, 5.772, 22.041], [-0.66, 4.261, 23.436], [-4.856, 6.137, 23.478], [1.575, 8.132, 23.314], [-2.593, 10.231, 23.29], [-2.826, 2.521, 23.397], [-7.118, 4.691, 23.504], [-0.948, 6.981, 23.318], [-5.062, 8.891, 23.259]]}, "structure_relaxed_in_r2scan": {"lattice_angstrom": [[4.176, 8.351, 0.0], [-8.351, 4.176, 0.0], [4.549, 1.317, 41.788]], "species": ["Ga", "Ga", "Ga", "Ga", "Ga", "Ga", "Ga", "Ga", "Ga", "Ga", "Ga", "Ga", "Ga", "Ga", "Ga", "Ga", "Ga", "Ga", "Ga", "Ga", "As", "As", "As", "As", "As", "Ga", "Ga", "Ga", "Ga", "Ga", "Sb", "Sb", "Sb", "Sb", "Sb", "Ga", "Ga", "Ga", "Ga", "Ga", "As", "As", "As", "As", "As", "Ga", "Ga", "Ga", "Ga", "Ga", "Sb", "Sb", "Sb", "Sb", "Sb", "Ga", "Ga", "Ga", "Ga", "Ga", "As", "As", "As", "As", "As", "Ga", "Ga", "Ga", "Ga", "Ga", "Sb", "Sb", "Sb", "Sb", "Sb", "Ga", "Ga", "Ga", "Ga", "Ga", "As", "As", "As", "As", "As", "Ga", "Ga", "Ga", "Ga", "Ga", "Sb", "Sb", "Sb", "Sb", "Sb", "Ga", "Ga", "Ga", "Ga", "Ga", "As", "As", "As", "As", "As", "Ga", "Ga", "Ga", "Ga", "Ga", "Ga", "As", "Ga", "Ga", "Ga", "Ga", "Ga", "Ga", "Ga", "Ga", "Ga", "Ga", "Ga", "Ga", "Ga", "Ga", "Ga", "Ga", "Ga", "Ga", "Ga", "Ga", "Ga", "Ga", "Ga", "Ga", "Ga", "Ga", "Ga", "Ga", "Ga", "Ga", "Ga", "Ga", "Ga", "Ga", "Ga", "Ga", "Ga", "Ga", "Ga", "Ga", "Ga", "Ga", "Ga", "Ga"], "cartesian_positions_angstrom": [[-4.28, 8.281, -16.309], [-4.138, 4.237, -16.258], [-1.934, 2.185, -16.238], [1.958, 6.156, -16.272], [-8.028, 4.277, -16.222], [-2.081, 10.449, -16.146], [-0.37, 8.276, -16.173], [-2.212, 6.206, -16.149], [-6.201, 6.332, -16.172], [-0.084, 4.184, -16.225], [-4.311, 10.468, -14.726], [-4.014, 2.067, -14.707], [-0.109, 6.206, -14.578], [-4.202, 6.272, -14.505], [0.116, 2.16, -14.564], [-4.175, 8.408, -13.208], [-4.192, 4.117, -13.203], [0.05, 8.38, -13.216], [-4.215, 12.523, -13.229], [0.006, 4.188, -13.096], [-2.067, 8.381, -11.859], [-6.287, 4.15, -11.85], [-6.24, 8.382, -11.779], [2.092, 8.35, -11.802], [-2.114, 4.164, -11.791], [-6.258, 6.251, -10.465], [-2.095, 6.286, -10.466], [-2.087, 10.44, -10.45], [-2.097, 2.085, -10.422], [2.095, 6.276, -10.408], [-4.176, 6.265, -8.872], [0.009, 2.084, -8.869], [-0.013, 6.273, -8.865], [-4.163, 10.441, -8.85], [-0.01, 10.44, -8.853], [-4.174, 4.181, -7.284], [-4.178, 8.349, -7.283], [0.004, 0.004, -7.279], [-0.0, 4.177, -7.29], [-0.004, 8.353, -7.278], [-6.264, 4.176, -5.906], [2.088, 4.176, -5.906], [2.088, 8.351, -5.906], [-2.088, 4.176, -5.906], [-2.088, 8.351, -5.906], [-2.088, 10.439, -4.532], [-6.264, 6.264, -4.532], [2.088, 6.264, -4.532], [-2.088, 2.088, -4.532], [-2.088, 6.264, -4.532], [-4.176, 2.088, -2.952], [-4.176, 6.264, -2.952], [-4.176, 10.439, -2.952], [0.0, 2.088, -2.952], [0.0, 6.264, -2.952], [-4.176, 4.176, -1.374], [-4.176, 8.351, -1.374], [0.0, 0.0, -1.374], [0.0, 4.176, -1.374], [0.0, 8.351, -1.374], [-6.264, 4.176, -0.0], [2.088, 4.176, -0.0], [2.088, 8.351, -0.0], [-2.088, 4.176, -0.0], [-2.088, 8.351, -0.0], [-2.088, 10.439, 1.374], [-6.264, 6.264, 1.374], [2.088, 6.264, 1.374], [-2.088, 2.088, 1.374], [-2.088, 6.264, 1.374], [-4.176, 2.088, 2.953], [-4.176, 6.264, 2.953], [-4.176, 10.439, 2.953], [0.0, 2.088, 2.953], [0.0, 6.264, 2.953], [-4.176, 4.176, 4.532], [-4.176, 8.351, 4.532], [0.0, 0.0, 4.532], [0.0, 4.176, 4.532], [0.0, 8.351, 4.532], [-6.264, 4.176, 5.905], [2.088, 4.176, 5.905], [2.088, 8.351, 5.905], [-2.088, 4.176, 5.905], [-2.088, 8.351, 5.905], [-2.078, 10.439, 7.279], [-6.26, 6.268, 7.284], [2.089, 6.263, 7.282], [-2.08, 2.086, 7.29], [-2.093, 6.26, 7.282], [-0.004, 6.26, 8.857], [-4.169, 2.092, 8.869], [0.013, 2.089, 8.874], [-4.176, 6.242, 8.871], [-4.165, 10.443, 8.852], [0.024, 8.344, 10.433], [-8.297, 4.168, 10.444], [-0.02, 4.184, 10.454], [-4.168, 8.351, 10.42], [-4.186, 4.164, 10.479], [2.131, 8.384, 11.772], [-6.252, 8.342, 11.783], [-2.075, 8.358, 11.808], [-6.247, 4.122, 11.888], [-2.102, 4.177, 11.859], [2.15, 6.288, 13.088], [-2.164, 6.304, 13.186], [-6.24, 6.265, 13.178], [-2.031, 10.358, 13.298], [-2.136, 2.074, 13.228], [-4.195, 10.292, 14.644], [-0.003, 2.108, 14.485], [0.054, 6.355, 14.438], [-4.269, 6.356, 14.686], [-4.046, 1.87, 14.785], [-2.008, 5.784, 15.921], [-2.097, 10.894, 16.022], [-8.228, 4.338, 15.989], [0.007, 4.077, 15.941], [1.976, 5.977, 16.042], [-3.908, 4.045, 16.143], [-4.435, 8.281, 16.477], [0.24, 8.222, 16.338], [-5.847, 5.858, 16.787], [-1.684, 7.126, 18.065], [-5.959, 9.43, 18.527], [-3.744, 2.994, 18.478], [-7.805, 5.133, 18.469], [-3.985, 5.571, 18.653], [0.189, 3.638, 18.352], [-1.894, 9.931, 18.337], [2.502, 7.932, 17.854], [0.262, 6.096, 19.76], [-3.764, 8.264, 19.251], [-1.594, 1.994, 19.597], [-5.871, 3.943, 19.896], [-1.889, 4.684, 19.812], [-6.1, 6.817, 19.782], [0.338, 8.713, 19.224], [-4.044, 10.99, 19.647], [-2.735, 5.23, 22.124], [-7.024, 7.178, 22.172], [-0.534, 9.144, 21.765], [-4.659, 11.403, 22.042], [-4.965, 3.54, 22.27], [-0.906, 1.519, 21.954], [-3.075, 7.843, 21.796], [1.23, 5.79, 22.08], [-0.68, 4.225, 23.388], [-4.892, 6.12, 23.436], [1.567, 8.188, 23.298], [-2.65, 10.251, 23.312], [-2.843, 2.541, 23.364], [-7.147, 4.708, 23.443], [-0.944, 6.94, 23.285], [-5.016, 8.862, 23.24]]}}, {"contact_face": "(111)", "contact_strains_percent": [6.9, -6.6], "area_angstrom2": 52.3, "formula": "As15Ga60Sb12", "electron_barrier_eV": 0.35, "hole_barrier_eV": 0.06, "interface_energy_J_per_m2": 0.37, "k_mesh": [6, 4, 1], "largest_force_eV_per_angstrom": 0.06, "relaxation_settled": true, "thickest_mixed_layer_angstrom": 0.0, "contact_atoms": 30, "contact_atoms_over_3.6_angstrom_from_the_semiconductors": 19, "structure_from_the_learned_potential": {"lattice_angstrom": [[4.176, 4.176, 0.0], [-8.351, 4.176, 0.0], [-6.339, 0.048, 39.092]], "species": ["Ga", "Ga", "Ga", "Ga", "Ga", "Ga", "Ga", "Ga", "Ga", "Ga", "Ga", "Ga", "Ga", "As", "As", "As", "Ga", "Ga", "Ga", "Sb", "Sb", "Sb", "Ga", "Ga", "Ga", "As", "As", "As", "Ga", "Ga", "Ga", "Sb", "Sb", "Sb", "Ga", "Ga", "Ga", "As", "As", "As", "Ga", "Ga", "Ga", "Sb", "Sb", "Sb", "Ga", "Ga", "Ga", "As", "As", "As", "Ga", "Ga", "Ga", "Sb", "Sb", "Sb", "Ga", "Ga", "Ga", "As", "As", "As", "Ga", "Ga", "Ga", "Ga", "Ga", "Ga", "Ga", "Ga", "Ga", "Ga", "Ga", "Ga", "Ga", "Ga", "Ga", "Ga", "Ga", "Ga", "Ga", "Ga", "Ga", "Ga", "Ga"], "cartesian_positions_angstrom": [[-3.391, 4.37, -17.765], [2.663, 3.699, -18.166], [0.112, 5.772, -17.227], [-6.181, 6.275, -16.021], [-2.211, 3.067, -15.81], [-3.985, 8.249, -16.169], [-2.25, 6.026, -16.054], [-0.056, 2.124, -14.649], [-4.261, 6.225, -14.44], [-0.086, 6.189, -14.639], [4.163, 4.182, -13.186], [-4.162, 4.08, -13.26], [0.011, 4.194, -13.214], [-6.257, 4.189, -11.848], [-2.087, 4.162, -11.841], [2.081, 4.188, -11.813], [-2.102, 6.26, -10.477], [-6.256, 6.264, -10.453], [-2.091, 2.102, -10.446], [-0.013, 6.263, -8.872], [-4.17, 6.265, -8.863], [0.0, 2.093, -8.868], [-4.176, 4.173, -7.291], [0.002, 0.009, -7.289], [-0.001, 4.179, -7.29], [-6.264, 4.176, -5.906], [2.088, 4.176, -5.906], [-2.088, 4.176, -5.906], [-2.088, 6.264, -4.532], [-6.264, 6.264, -4.532], [-2.088, 2.088, -4.532], [-4.176, 2.088, -2.952], [-4.176, 6.264, -2.952], [0.0, 2.088, -2.952], [-4.176, 4.176, -1.374], [0.0, 0.0, -1.374], [0.0, 4.176, -1.374], [-6.264, 4.176, -0.0], [2.088, 4.176, -0.0], [-2.088, 4.176, -0.0], [-2.088, 6.264, 1.374], [-6.264, 6.264, 1.374], [-2.088, 2.088, 1.374], [-4.176, 2.088, 2.953], [-4.176, 6.264, 2.953], [0.0, 2.088, 2.953], [-4.176, 4.176, 4.532], [0.0, 0.0, 4.532], [0.0, 4.176, 4.532], [-6.264, 4.176, 5.905], [2.088, 4.176, 5.905], [-2.088, 4.176, 5.905], [-2.08, 6.265, 7.283], [-6.264, 6.262, 7.288], [-2.092, 2.089, 7.286], [-4.165, 6.248, 8.87], [-4.179, 2.099, 8.867], [-0.004, 2.078, 8.88], [-0.01, 4.189, 10.433], [4.193, 4.151, 10.464], [-4.176, 4.174, 10.473], [-6.251, 4.166, 11.871], [-2.07, 4.178, 11.836], [2.072, 4.173, 11.802], [-2.021, 6.232, 13.232], [-2.062, 2.08, 13.163], [2.044, 2.112, 13.192], [-4.041, 2.007, 14.649], [-4.183, 6.27, 14.515], [-0.093, 2.086, 14.692], [-0.135, 4.142, 16.199], [-6.27, 5.897, 16.085], [-2.092, 6.608, 16.047], [4.034, 4.075, 16.264], [-4.183, 4.14, 16.06], [-2.097, 1.904, 16.538], [-2.226, 4.685, 17.831], [0.622, 0.073, 18.704], [0.28, 4.443, 18.767], [-4.985, 4.548, 18.501], [-2.339, 2.338, 19.167], [-5.986, 7.067, 18.35], [-1.544, 6.503, 19.615], [0.089, 2.121, 20.172], [-4.135, 6.355, 20.317], [-6.253, 3.261, 21.991], [0.259, 4.441, 21.387]]}, "structure_relaxed_in_r2scan": {"lattice_angstrom": [[4.176, 4.176, 0.0], [-8.351, 4.176, 0.0], [-6.419, 0.06, 39.019]], "species": ["Ga", "Ga", "Ga", "Ga", "Ga", "Ga", "Ga", "Ga", "Ga", "Ga", "Ga", "Ga", "Ga", "As", "As", "As", "Ga", "Ga", "Ga", "Sb", "Sb", "Sb", "Ga", "Ga", "Ga", "As", "As", "As", "Ga", "Ga", "Ga", "Sb", "Sb", "Sb", "Ga", "Ga", "Ga", "As", "As", "As", "Ga", "Ga", "Ga", "Sb", "Sb", "Sb", "Ga", "Ga", "Ga", "As", "As", "As", "Ga", "Ga", "Ga", "Sb", "Sb", "Sb", "Ga", "Ga", "Ga", "As", "As", "As", "Ga", "Ga", "Ga", "Ga", "Ga", "Ga", "Ga", "Ga", "Ga", "Ga", "Ga", "Ga", "Ga", "Ga", "Ga", "Ga", "Ga", "Ga", "Ga", "Ga", "Ga", "Ga", "Ga"], "cartesian_positions_angstrom": [[-3.412, 4.329, -18.193], [2.776, 3.756, -18.107], [0.086, 5.785, -17.206], [-6.16, 6.184, -16.033], [-2.204, 3.137, -16.022], [-3.989, 8.205, -16.102], [-2.285, 5.81, -16.016], [-0.08, 2.128, -14.732], [-4.262, 6.224, -14.462], [-0.02, 6.239, -14.659], [4.155, 4.184, -13.156], [-4.162, 4.102, -13.195], [0.005, 4.168, -13.222], [-6.259, 4.198, -11.812], [-2.078, 4.17, -11.815], [2.064, 4.201, -11.792], [-2.107, 6.269, -10.446], [-6.254, 6.277, -10.421], [-2.096, 2.107, -10.417], [-0.018, 6.272, -8.858], [-4.173, 6.265, -8.846], [0.0, 2.094, -8.855], [-4.178, 4.175, -7.273], [0.002, 0.006, -7.276], [-0.002, 4.183, -7.28], [-6.264, 4.176, -5.906], [2.088, 4.176, -5.906], [-2.088, 4.176, -5.906], [-2.088, 6.264, -4.532], [-6.264, 6.264, -4.532], [-2.088, 2.088, -4.532], [-4.176, 2.088, -2.952], [-4.176, 6.264, -2.952], [0.0, 2.088, -2.952], [-4.176, 4.176, -1.374], [0.0, 0.0, -1.374], [0.0, 4.176, -1.374], [-6.264, 4.176, -0.0], [2.088, 4.176, -0.0], [-2.088, 4.176, -0.0], [-2.088, 6.264, 1.374], [-6.264, 6.264, 1.374], [-2.088, 2.088, 1.374], [-4.176, 2.088, 2.953], [-4.176, 6.264, 2.953], [0.0, 2.088, 2.953], [-4.176, 4.176, 4.532], [0.0, 0.0, 4.532], [0.0, 4.176, 4.532], [-6.264, 4.176, 5.905], [2.088, 4.176, 5.905], [-2.088, 4.176, 5.905], [-2.088, 6.264, 7.28], [-6.269, 6.263, 7.284], [-2.086, 2.087, 7.285], [-4.176, 6.246, 8.857], [-4.178, 2.1, 8.86], [-0.002, 2.074, 8.87], [-0.006, 4.183, 10.424], [4.185, 4.145, 10.444], [-4.183, 4.176, 10.466], [-6.268, 4.154, 11.852], [-2.075, 4.167, 11.828], [2.077, 4.172, 11.786], [-2.103, 6.231, 13.23], [-2.049, 2.064, 13.175], [2.049, 2.102, 13.186], [-4.059, 2.011, 14.639], [-4.249, 6.351, 14.602], [-0.064, 2.148, 14.724], [-0.04, 4.166, 16.232], [-6.325, 5.837, 16.204], [-2.096, 6.654, 16.05], [3.862, 4.113, 16.317], [-4.191, 4.199, 15.984], [-2.132, 1.974, 16.524], [-2.263, 4.626, 17.645], [0.784, 0.032, 18.607], [0.191, 4.514, 18.764], [-4.834, 4.531, 18.537], [-2.358, 2.332, 19.238], [-5.954, 7.118, 18.399], [-1.528, 6.421, 19.525], [0.192, 2.136, 19.938], [-4.045, 6.382, 20.313], [-6.224, 3.298, 21.859], [0.165, 4.264, 21.444]]}}, {"contact_face": "(021)", "contact_strains_percent": [6.0, -6.5], "area_angstrom2": 104.6, "formula": "As30Ga135Sb24", "electron_barrier_eV": 0.25, "hole_barrier_eV": 0.16, "interface_energy_J_per_m2": 0.65, "k_mesh": [4, 2, 1], "largest_force_eV_per_angstrom": 0.064, "relaxation_settled": true, "thickest_mixed_layer_angstrom": 0.0, "contact_atoms": 77, "contact_atoms_over_3.6_angstrom_from_the_semiconductors": 51, "structure_from_the_learned_potential": {"lattice_angstrom": [[8.351, 0.0, 0.0], [0.0, 12.527, 0.0], [-2.163, -3.997, 41.813]], "species": ["Ga", "Ga", "Ga", "Ga", "Ga", "Ga", "Ga", "Ga", "Ga", "Ga", "Ga", "Ga", "Ga", "Ga", "Ga", "Ga", "Ga", "Ga", "Ga", "Ga", "Ga", "Ga", "Ga", "As", "As", "As", "As", "As", "As", "Ga", "Ga", "Ga", "Ga", "Ga", "Ga", "Sb", "Sb", "Sb", "Sb", "Sb", "Sb", "Ga", "Ga", "Ga", "Ga", "Ga", "Ga", "As", "As", "As", "As", "As", "As", "Ga", "Ga", "Ga", "Ga", "Ga", "Ga", "Sb", "Sb", "Sb", "Sb", "Sb", "Sb", "Ga", "Ga", "Ga", "Ga", "Ga", "Ga", "As", "As", "As", "As", "As", "As", "Ga", "Ga", "Ga", "Ga", "Ga", "Ga", "Sb", "Sb", "Sb", "Sb", "Sb", "Sb", "Ga", "Ga", "Ga", "Ga", "Ga", "Ga", "As", "As", "As", "As", "As", "As", "Ga", "Ga", "Ga", "Ga", "Ga", "Ga", "Sb", "Sb", "Sb", "Sb", "Sb", "Sb", "Ga", "Ga", "Ga", "Ga", "Ga", "Ga", "As", "As", "As", "As", "As", "As", "Ga", "Ga", "Ga", "Ga", "Ga", "Ga", "Ga", "Ga", "Ga", "Ga", "Ga", "Ga", "Ga", "Ga", "Ga", "Ga", "Ga", "Ga", "Ga", "Ga", "Ga", "Ga", "Ga", "Ga", "Ga", "Ga", "Ga", "Ga", "Ga", "Ga", "Ga", "Ga", "Ga", "Ga", "Ga", "Ga", "Ga", "Ga", "Ga", "Ga", "Ga", "Ga", "Ga", "Ga", "Ga", "Ga", "Ga", "Ga", "Ga", "Ga", "Ga", "Ga", "Ga", "Ga", "Ga", "Ga", "Ga", "Ga", "Ga", "Ga", "Ga", "Ga", "Ga", "Ga"], "cartesian_positions_angstrom": [[2.085, 12.02, -18.127], [-0.051, 5.68, -17.222], [4.201, 5.665, -17.222], [6.231, 11.39, -16.464], [2.104, 10.586, -15.839], [2.079, 0.822, -15.796], [6.26, 1.356, -15.714], [6.255, 6.542, -16.0], [2.07, 3.958, -15.385], [2.088, 6.736, -15.826], [-0.143, 10.548, -14.712], [6.256, 8.865, -14.965], [4.318, 10.553, -14.694], [8.464, 2.108, -14.733], [4.048, 2.104, -14.75], [-0.005, 6.112, -14.538], [4.18, 6.121, -14.525], [4.178, 8.29, -13.283], [8.343, 8.279, -13.289], [4.194, 0.007, -13.243], [-0.015, 0.002, -13.25], [-0.019, 4.064, -13.172], [4.191, 4.058, -13.182], [2.08, 8.43, -11.896], [6.265, 8.33, -11.819], [6.268, 12.569, -11.834], [2.088, 0.046, -11.862], [6.258, 4.108, -11.795], [2.087, 4.168, -11.806], [2.088, 6.304, -10.501], [6.259, 10.455, -10.481], [2.086, 10.492, -10.479], [6.26, 6.229, -10.454], [6.265, 2.064, -10.403], [2.086, 2.094, -10.435], [8.358, 6.272, -8.885], [4.161, 6.271, -8.886], [4.174, 10.443, -8.884], [8.347, 10.448, -8.887], [0.008, 2.082, -8.842], [4.167, 2.081, -8.842], [0.001, -0.009, -7.279], [8.357, 4.187, -7.288], [8.351, 8.36, -7.296], [4.175, 12.519, -7.28], [4.171, 4.185, -7.289], [4.177, 8.354, -7.296], [6.264, 0.0, -5.906], [6.264, 4.176, -5.906], [6.264, 8.351, -5.906], [2.088, 12.527, -5.906], [2.088, 4.176, -5.906], [2.088, 8.351, -5.906], [6.264, 10.439, -4.532], [6.264, 2.088, -4.532], [6.264, 6.264, -4.532], [2.088, 10.439, -4.532], [2.088, 2.088, -4.532], [2.088, 6.264, -4.532], [0.0, 10.439, -2.952], [8.351, 2.088, -2.952], [0.0, 6.264, -2.952], [4.176, 10.439, -2.952], [4.176, 2.088, -2.952], [4.176, 6.264, -2.952], [0.0, 0.0, -1.374], [8.351, 4.176, -1.374], [8.351, 8.351, -1.374], [4.176, 12.527, -1.374], [4.176, 4.176, -1.374], [4.176, 8.351, -1.374], [6.264, 0.0, -0.0], [6.264, 4.176, -0.0], [6.264, 8.351, -0.0], [2.088, 12.527, -0.0], [2.088, 4.176, -0.0], [2.088, 8.351, -0.0], [6.264, 10.439, 1.374], [6.264, 2.088, 1.374], [6.264, 6.264, 1.374], [2.088, 10.439, 1.374], [2.088, 2.088, 1.374], [2.088, 6.264, 1.374], [0.0, 10.439, 2.953], [8.351, 2.088, 2.953], [0.0, 6.264, 2.953], [4.176, 10.439, 2.953], [4.176, 2.088, 2.953], [4.176, 6.264, 2.953], [0.0, 0.0, 4.532], [8.351, 4.176, 4.532], [8.351, 8.351, 4.532], [4.176, 12.527, 4.532], [4.176, 4.176, 4.532], [4.176, 8.351, 4.532], [6.264, 0.0, 5.905], [6.264, 4.176, 5.905], [6.264, 8.351, 5.905], [2.088, 12.527, 5.905], [2.088, 4.176, 5.905], [2.088, 8.351, 5.905], [6.256, 10.435, 7.277], [6.271, 2.096, 7.284], [6.279, 6.262, 7.294], [2.098, 10.432, 7.278], [2.069, 2.098, 7.283], [2.067, 6.26, 7.296], [4.174, 6.215, 8.849], [4.17, 2.131, 8.838], [4.178, 10.411, 8.861], [0.002, 10.408, 8.849], [-0.002, 6.27, 8.926], [-0.007, 2.098, 8.897], [4.164, 0.032, 10.362], [0.006, 12.484, 10.424], [4.186, 8.288, 10.42], [-0.024, 4.173, 10.516], [4.184, 4.172, 10.499], [-0.003, 8.385, 10.518], [6.237, 12.521, 11.747], [2.108, 12.516, 11.77], [6.243, 4.18, 11.924], [2.138, 8.333, 11.855], [6.221, 8.326, 11.882], [2.091, 4.187, 11.881], [5.564, 10.472, 12.975], [2.827, 10.456, 12.964], [6.253, 2.012, 13.203], [2.118, 2.048, 13.209], [2.17, 6.274, 13.326], [6.276, 6.274, 13.348], [8.344, 1.736, 14.577], [4.199, 1.56, 14.634], [8.311, 6.237, 14.778], [4.296, 6.296, 14.827], [1.927, 10.168, 15.445], [6.454, 10.114, 15.364], [8.331, 11.775, 15.314], [4.197, 11.339, 15.115], [0.859, 3.99, 15.479], [3.358, 3.959, 15.334], [2.208, 0.706, 16.189], [2.083, 7.587, 15.71], [7.464, 8.009, 16.457], [4.684, 8.365, 16.423], [6.312, 1.112, 16.21], [4.244, 2.366, 17.274], [6.178, 11.445, 17.713], [2.04, 11.308, 17.984], [-0.244, 5.423, 17.458], [4.461, 5.377, 17.349], [2.173, 3.926, 17.969], [6.348, 3.658, 18.13], [4.161, 9.655, 18.561], [-1.064, 9.408, 18.792], [4.122, 0.23, 18.671], [-0.042, 0.18, 18.695], [6.148, 6.99, 18.62], [2.048, 6.538, 18.531], [1.332, 8.898, 17.862], [0.131, 2.3, 17.337], [6.233, -0.036, 20.333], [2.035, -0.084, 20.411], [-0.108, 6.325, 20.187], [4.093, 6.351, 20.156], [-0.078, 9.126, 21.136], [4.149, 8.911, 20.995], [2.033, 2.864, 20.296], [6.211, 2.822, 20.465], [4.105, 1.378, 21.151], [-0.014, 1.38, 21.199], [6.252, 7.394, 21.708], [1.938, 7.422, 21.563], [6.098, 10.548, 21.934], [2.078, 10.43, 21.911], [-0.03, 4.163, 21.463], [4.115, 4.179, 21.422], [-0.113, 10.578, 23.486], [4.089, 9.621, 23.495], [2.052, 3.659, 22.99], [6.222, 3.7, 23.026], [1.995, 6.414, 24.029], [6.221, 6.386, 24.163], [4.078, 0.397, 23.462], [-0.088, 0.633, 23.601], [5.939, 11.428, 24.588], [2.202, 11.392, 24.545], [-0.024, 4.571, 24.287], [4.11, 4.749, 24.142]]}, "structure_relaxed_in_r2scan": {"lattice_angstrom": [[8.351, 0.0, 0.0], [0.0, 12.527, 0.0], [-2.156, -4.019, 41.892]], "species": ["Ga", "Ga", "Ga", "Ga", "Ga", "Ga", "Ga", "Ga", "Ga", "Ga", "Ga", "Ga", "Ga", "Ga", "Ga", "Ga", "Ga", "Ga", "Ga", "Ga", "Ga", "Ga", "Ga", "As", "As", "As", "As", "As", "As", "Ga", "Ga", "Ga", "Ga", "Ga", "Ga", "Sb", "Sb", "Sb", "Sb", "Sb", "Sb", "Ga", "Ga", "Ga", "Ga", "Ga", "Ga", "As", "As", "As", "As", "As", "As", "Ga", "Ga", "Ga", "Ga", "Ga", "Ga", "Sb", "Sb", "Sb", "Sb", "Sb", "Sb", "Ga", "Ga", "Ga", "Ga", "Ga", "Ga", "As", "As", "As", "As", "As", "As", "Ga", "Ga", "Ga", "Ga", "Ga", "Ga", "Sb", "Sb", "Sb", "Sb", "Sb", "Sb", "Ga", "Ga", "Ga", "Ga", "Ga", "Ga", "As", "As", "As", "As", "As", "As", "Ga", "Ga", "Ga", "Ga", "Ga", "Ga", "Sb", "Sb", "Sb", "Sb", "Sb", "Sb", "Ga", "Ga", "Ga", "Ga", "Ga", "Ga", "As", "As", "As", "As", "As", "As", "Ga", "Ga", "Ga", "Ga", "Ga", "Ga", "Ga", "Ga", "Ga", "Ga", "Ga", "Ga", "Ga", "Ga", "Ga", "Ga", "Ga", "Ga", "Ga", "Ga", "Ga", "Ga", "Ga", "Ga", "Ga", "Ga", "Ga", "Ga", "Ga", "Ga", "Ga", "Ga", "Ga", "Ga", "Ga", "Ga", "Ga", "Ga", "Ga", "Ga", "Ga", "Ga", "Ga", "Ga", "Ga", "Ga", "Ga", "Ga", "Ga", "Ga", "Ga", "Ga", "Ga", "Ga", "Ga", "Ga", "Ga", "Ga", "Ga", "Ga", "Ga", "Ga", "Ga", "Ga"], "cartesian_positions_angstrom": [[2.088, 11.971, -18.188], [-0.082, 5.629, -17.252], [4.26, 5.71, -17.28], [6.156, 11.299, -16.268], [2.111, 10.685, -15.867], [2.08, 0.856, -15.867], [6.27, 1.271, -15.866], [6.262, 6.526, -15.909], [2.084, 4.051, -15.182], [2.088, 6.736, -15.878], [-0.116, 10.523, -14.687], [6.227, 8.869, -14.936], [4.231, 10.497, -14.608], [8.435, 2.093, -14.797], [4.093, 2.089, -14.823], [0.024, 6.101, -14.555], [4.142, 6.102, -14.54], [4.152, 8.257, -13.268], [8.363, 8.266, -13.309], [4.179, 0.015, -13.24], [-0.011, 0.009, -13.261], [-0.013, 4.036, -13.187], [4.218, 4.02, -13.198], [2.076, 8.413, -11.864], [6.266, 8.319, -11.829], [6.265, 12.596, -11.838], [2.078, 0.066, -11.858], [6.274, 4.111, -11.782], [2.1, 4.149, -11.812], [2.088, 6.283, -10.496], [6.263, 10.46, -10.501], [2.085, 10.498, -10.48], [6.27, 6.228, -10.448], [6.271, 2.073, -10.385], [2.086, 2.094, -10.422], [8.367, 6.263, -8.878], [4.167, 6.265, -8.884], [4.178, 10.452, -8.893], [8.345, 10.451, -8.89], [0.012, 2.085, -8.832], [4.169, 2.083, -8.84], [0.001, -0.008, -7.278], [8.356, 4.183, -7.28], [8.351, 8.356, -7.299], [4.176, 12.52, -7.28], [4.171, 4.182, -7.285], [4.176, 8.357, -7.3], [6.264, 0.0, -5.906], [6.264, 4.176, -5.906], [6.264, 8.351, -5.906], [2.088, 12.527, -5.906], [2.088, 4.176, -5.906], [2.088, 8.351, -5.906], [6.264, 10.439, -4.532], [6.264, 2.088, -4.532], [6.264, 6.264, -4.532], [2.088, 10.439, -4.532], [2.088, 2.088, -4.532], [2.088, 6.264, -4.532], [0.0, 10.439, -2.952], [8.351, 2.088, -2.952], [0.0, 6.264, -2.952], [4.176, 10.439, -2.952], [4.176, 2.088, -2.952], [4.176, 6.264, -2.952], [0.0, 0.0, -1.374], [8.351, 4.176, -1.374], [8.351, 8.351, -1.374], [4.176, 12.527, -1.374], [4.176, 4.176, -1.374], [4.176, 8.351, -1.374], [6.264, 0.0, -0.0], [6.264, 4.176, -0.0], [6.264, 8.351, -0.0], [2.088, 12.527, -0.0], [2.088, 4.176, -0.0], [2.088, 8.351, -0.0], [6.264, 10.439, 1.374], [6.264, 2.088, 1.374], [6.264, 6.264, 1.374], [2.088, 10.439, 1.374], [2.088, 2.088, 1.374], [2.088, 6.264, 1.374], [0.0, 10.439, 2.953], [8.351, 2.088, 2.953], [0.0, 6.264, 2.953], [4.176, 10.439, 2.953], [4.176, 2.088, 2.953], [4.176, 6.264, 2.953], [0.0, 0.0, 4.532], [8.351, 4.176, 4.532], [8.351, 8.351, 4.532], [4.176, 12.527, 4.532], [4.176, 4.176, 4.532], [4.176, 8.351, 4.532], [6.264, 0.0, 5.905], [6.264, 4.176, 5.905], [6.264, 8.351, 5.905], [2.088, 12.527, 5.905], [2.088, 4.176, 5.905], [2.088, 8.351, 5.905], [6.259, 10.433, 7.273], [6.272, 2.096, 7.283], [6.281, 6.262, 7.284], [2.098, 10.43, 7.274], [2.072, 2.099, 7.282], [2.068, 6.262, 7.294], [4.182, 6.225, 8.838], [4.169, 2.136, 8.84], [4.18, 10.412, 8.854], [0.002, 10.409, 8.839], [-0.008, 6.277, 8.915], [-0.004, 2.109, 8.885], [4.173, 0.029, 10.353], [0.007, 12.493, 10.392], [4.203, 8.292, 10.413], [-0.05, 4.186, 10.506], [4.187, 4.188, 10.488], [-0.011, 8.386, 10.505], [6.258, 12.544, 11.728], [2.099, 12.508, 11.745], [6.231, 4.217, 11.922], [2.137, 8.322, 11.819], [6.234, 8.329, 11.885], [2.076, 4.172, 11.854], [5.618, 10.501, 12.984], [2.845, 10.445, 12.947], [6.236, 2.056, 13.192], [2.099, 2.038, 13.213], [2.139, 6.252, 13.279], [6.228, 6.298, 13.404], [8.302, 1.668, 14.587], [4.212, 1.508, 14.617], [8.269, 6.275, 14.807], [4.221, 6.315, 14.837], [1.97, 10.315, 15.443], [6.349, 10.088, 15.502], [8.257, 11.588, 14.861], [4.206, 11.4, 15.027], [0.883, 3.972, 15.351], [3.36, 3.904, 15.264], [2.089, 0.691, 16.112], [2.01, 7.763, 15.432], [7.588, 8.046, 16.6], [4.753, 8.177, 16.591], [6.305, 0.928, 16.187], [4.246, 2.316, 17.257], [6.184, 11.346, 17.823], [1.93, 11.284, 17.943], [-0.146, 5.302, 17.446], [4.314, 5.258, 17.339], [2.118, 3.821, 17.993], [6.254, 3.732, 18.17], [4.229, 9.725, 18.64], [-0.473, 9.658, 18.728], [4.053, 0.196, 18.645], [-0.073, 0.257, 18.676], [6.163, 6.758, 18.524], [2.069, 6.379, 18.856], [1.816, 8.737, 17.849], [-0.02, 2.381, 17.294], [6.184, 0.046, 20.337], [2.022, -0.03, 20.425], [-0.263, 6.405, 20.268], [4.284, 6.409, 20.315], [-0.149, 9.074, 21.186], [4.144, 8.977, 21.061], [2.005, 2.9, 20.36], [6.219, 2.856, 20.495], [4.089, 1.421, 21.151], [-0.043, 1.383, 21.215], [6.167, 7.427, 21.974], [1.993, 7.382, 21.6], [6.132, 10.612, 21.888], [2.036, 10.443, 21.858], [-0.077, 4.206, 21.535], [4.131, 4.194, 21.51], [-0.08, 10.526, 23.52], [4.086, 9.936, 23.476], [2.028, 3.722, 23.071], [6.194, 3.66, 23.144], [2.068, 6.394, 24.052], [6.149, 6.36, 24.346], [4.1, 0.293, 23.402], [-0.044, 0.616, 23.621], [6.058, 11.447, 24.634], [2.142, 11.481, 24.614], [-0.051, 4.624, 24.36], [4.1, 4.674, 24.258]]}}, {"contact_face": "(111)", "contact_strains_percent": [5.4, -5.2], "area_angstrom2": 104.6, "formula": "As30Ga120Sb24", "electron_barrier_eV": 0.26, "hole_barrier_eV": 0.15, "interface_energy_J_per_m2": 0.54, "rough_electron_barriers_at_the_semiconductors_upper_and_lower_faces_from_the_field_in_its_middle_eV": [0.33, 0.19], "k_mesh": [4, 2, 1], "largest_force_eV_per_angstrom": 0.056, "relaxation_settled": true, "thickest_mixed_layer_angstrom": 0.0, "contact_atoms": 60, "contact_atoms_over_3.6_angstrom_from_the_semiconductors": 30, "structure_from_the_learned_potential": {"lattice_angstrom": [[-4.176, 8.351, 0.0], [-8.351, -8.351, 0.0], [-3.124, 0.605, 39.169]], "species": ["Ga", "Ga", "Ga", "Ga", "Ga", "Ga", "Ga", "Ga", "Ga", "Ga", "Ga", "Ga", "Ga", "Ga", "Ga", "Ga", "Ga", "Ga", "Ga", "Ga", "Ga", "Ga", "Ga", "Ga", "As", "As", "As", "As", "As", "As", "Ga", "Ga", "Ga", "Ga", "Ga", "Ga", "Sb", "Sb", "Sb", "Sb", "Sb", "Sb", "Ga", "Ga", "Ga", "Ga", "Ga", "Ga", "As", "As", "As", "As", "As", "As", "Ga", "Ga", "Ga", "Ga", "Ga", "Ga", "Sb", "Sb", "Sb", "Sb", "Sb", "Sb", "Ga", "Ga", "Ga", "Ga", "Ga", "Ga", "As", "As", "As", "As", "As", "As", "Ga", "Ga", "Ga", "Ga", "Ga", "Ga", "Sb", "Sb", "Sb", "Sb", "Sb", "Sb", "Ga", "Ga", "Ga", "Ga", "Ga", "Ga", "As", "As", "As", "As", "As", "As", "Ga", "Ga", "Ga", "Ga", "Ga", "Ga", "Sb", "Sb", "Sb", "Sb", "Sb", "Sb", "Ga", "Ga", "Ga", "Ga", "Ga", "Ga", "As", "As", "As", "As", "As", "As", "Ga", "Ga", "Ga", "Ga", "Ga", "Ga", "Ga", "Ga", "Ga", "Ga", "Ga", "Ga", "Ga", "Ga", "Ga", "Ga", "Ga", "Ga", "Ga", "Ga", "Ga", "Ga", "Ga", "Ga", "Ga", "Ga", "Ga", "Ga", "Ga", "Ga", "Ga", "Ga", "Ga", "Ga", "Ga", "Ga", "Ga", "Ga", "Ga", "Ga", "Ga", "Ga", "Ga", "Ga", "Ga", "Ga", "Ga", "Ga"], "cartesian_positions_angstrom": [[-4.501, 6.777, -18.604], [-5.339, 2.403, -16.924], [-6.932, -4.78, -17.356], [-6.133, -1.345, -16.7], [-8.359, 4.984, -16.92], [-8.8, 0.055, -15.814], [-1.744, -0.52, -16.406], [-3.443, 4.102, -15.798], [-4.118, 0.115, -15.917], [-11.306, -0.314, -16.245], [-9.236, -4.35, -15.744], [-5.345, -5.184, -15.297], [-4.317, 6.39, -14.823], [-4.937, -2.187, -14.581], [-4.758, 2.152, -14.404], [-7.635, -6.278, -14.701], [-7.662, -2.117, -14.644], [-7.321, 2.032, -14.476], [-4.2, 4.351, -13.214], [-12.463, 0.053, -13.314], [-4.19, -0.032, -13.224], [-8.273, -0.017, -13.201], [-8.334, -4.185, -13.25], [-4.241, -4.152, -13.167], [-2.064, 0.029, -11.918], [-10.391, -0.024, -11.875], [-2.087, 4.216, -11.876], [-6.297, 4.24, -11.836], [-6.234, -0.054, -11.768], [-6.306, -4.218, -11.761], [-2.103, 2.1, -10.511], [-10.408, -2.077, -10.463], [-2.089, -2.016, -10.469], [-6.271, 2.098, -10.453], [-10.45, 2.022, -10.438], [-6.267, -2.12, -10.378], [-8.378, -6.282, -8.884], [-4.166, 6.272, -8.893], [-4.17, 2.106, -8.889], [-8.358, 2.089, -8.867], [-8.364, -2.094, -8.833], [-4.152, -2.079, -8.85], [-8.354, -4.197, -7.283], [-8.35, 0.008, -7.275], [-8.347, 4.175, -7.28], [-4.176, 0.02, -7.286], [-4.175, 4.188, -7.295], [-0.004, -0.004, -7.287], [-10.439, -4.176, -5.906], [-10.439, 0.0, -5.906], [-6.264, -4.176, -5.906], [-6.264, 0.0, -5.906], [-6.264, 4.176, -5.906], [-2.088, 0.0, -5.906], [-2.088, 2.088, -4.532], [-10.439, -2.088, -4.532], [-10.439, 2.088, -4.532], [-6.264, -2.088, -4.532], [-6.264, 2.088, -4.532], [-6.264, 6.264, -4.532], [-8.351, -6.264, -2.952], [-8.351, -2.088, -2.952], [-8.351, 2.088, -2.952], [-4.176, -2.088, -2.952], [-4.176, 2.088, -2.952], [-4.176, 6.264, -2.952], [-8.351, -4.176, -1.374], [-8.351, 0.0, -1.374], [-8.351, 4.176, -1.374], [-4.176, 0.0, -1.374], [-4.176, 4.176, -1.374], [0.0, 0.0, -1.374], [-10.439, -4.176, -0.0], [-10.439, 0.0, -0.0], [-6.264, -4.176, -0.0], [-6.264, 0.0, -0.0], [-6.264, 4.176, -0.0], [-2.088, 0.0, -0.0], [-2.088, 2.088, 1.374], [-10.439, -2.088, 1.374], [-10.439, 2.088, 1.374], [-6.264, -2.088, 1.374], [-6.264, 2.088, 1.374], [-6.264, 6.264, 1.374], [-8.351, -6.264, 2.953], [-8.351, -2.088, 2.953], [-8.351, 2.088, 2.953], [-4.176, -2.088, 2.953], [-4.176, 2.088, 2.953], [-4.176, 6.264, 2.953], [-8.351, -4.176, 4.532], [-8.351, 0.0, 4.532], [-8.351, 4.176, 4.532], [-4.176, 0.0, 4.532], [-4.176, 4.176, 4.532], [0.0, 0.0, 4.532], [-10.439, -4.176, 5.905], [-10.439, 0.0, 5.905], [-6.264, -4.176, 5.905], [-6.264, 0.0, 5.905], [-6.264, 4.176, 5.905], [-2.088, 0.0, 5.905], [-2.086, 2.092, 7.288], [-10.444, -2.093, 7.289], [-10.435, 2.089, 7.28], [-6.264, -2.087, 7.285], [-6.27, 2.092, 7.278], [-6.27, 6.264, 7.288], [-8.349, -2.1, 8.866], [-8.349, 2.093, 8.867], [-4.186, 2.08, 8.862], [-4.182, -2.082, 8.879], [-8.343, -6.26, 8.865], [-4.184, 6.246, 8.875], [-8.348, -0.008, 10.435], [-4.178, 0.011, 10.467], [-8.34, -8.353, 10.43], [-4.176, -4.172, 10.459], [-4.195, 4.147, 10.467], [-8.322, -4.176, 10.467], [-10.431, -0.002, 11.802], [-6.284, -0.037, 11.85], [-2.076, 4.169, 11.812], [-6.237, -4.18, 11.888], [-2.066, -0.003, 11.817], [-6.296, 4.153, 11.859], [-10.487, -2.094, 13.163], [-6.225, -2.094, 13.292], [-6.448, 2.031, 13.218], [-2.022, 2.085, 13.18], [-10.449, 2.051, 13.221], [-2.087, -2.085, 13.198], [-4.296, 2.258, 14.451], [-4.169, 6.542, 14.49], [-8.216, -6.004, 14.775], [-8.522, 1.886, 14.761], [-3.943, -2.02, 14.792], [-6.37, -1.6, 15.922], [-8.558, -2.323, 14.746], [-4.327, 4.378, 15.828], [-6.24, 1.008, 15.806], [-2.248, 1.968, 15.865], [-9.165, -0.259, 16.35], [-4.605, -4.153, 16.05], [-3.042, -0.39, 16.538], [-1.476, 4.3, 16.383], [-6.901, -6.713, 17.255], [-2.83, 6.476, 16.908], [-5.202, -1.137, 18.252], [-5.395, 2.678, 17.575], [-7.209, -4.122, 16.478], [-8.645, -8.258, 16.086], [-6.59, 5.171, 17.149], [-8.352, 2.047, 17.466], [-7.796, -0.44, 18.63], [-8.876, -4.421, 18.684], [-7.448, 2.419, 19.864], [-1.014, -1.286, 18.188], [-11.845, 1.643, 19.714], [-3.096, 5.415, 19.299], [-4.503, -3.596, 18.792], [-3.592, 1.028, 18.647], [-13.351, -0.43, 20.552], [-4.714, 3.479, 20.058], [-6.732, -3.898, 19.931], [-5.782, 0.516, 20.3], [-1.843, 2.137, 20.085], [-6.812, 4.893, 20.662], [-8.98, -2.143, 20.166], [-9.49, 0.822, 20.476], [-11.605, -1.824, 21.842], [-3.622, 2.273, 22.113], [-10.996, 2.732, 21.991], [-4.724, -2.538, 22.395]]}, "structure_relaxed_in_r2scan": {"lattice_angstrom": [[-4.176, 8.351, 0.0], [-8.351, -8.351, 0.0], [-3.168, 0.665, 39.161]], "species": ["Ga", "Ga", "Ga", "Ga", "Ga", "Ga", "Ga", "Ga", "Ga", "Ga", "Ga", "Ga", "Ga", "Ga", "Ga", "Ga", "Ga", "Ga", "Ga", "Ga", "Ga", "Ga", "Ga", "Ga", "As", "As", "As", "As", "As", "As", "Ga", "Ga", "Ga", "Ga", "Ga", "Ga", "Sb", "Sb", "Sb", "Sb", "Sb", "Sb", "Ga", "Ga", "Ga", "Ga", "Ga", "Ga", "As", "As", "As", "As", "As", "As", "Ga", "Ga", "Ga", "Ga", "Ga", "Ga", "Sb", "Sb", "Sb", "Sb", "Sb", "Sb", "Ga", "Ga", "Ga", "Ga", "Ga", "Ga", "As", "As", "As", "As", "As", "As", "Ga", "Ga", "Ga", "Ga", "Ga", "Ga", "Sb", "Sb", "Sb", "Sb", "Sb", "Sb", "Ga", "Ga", "Ga", "Ga", "Ga", "Ga", "As", "As", "As", "As", "As", "As", "Ga", "Ga", "Ga", "Ga", "Ga", "Ga", "Sb", "Sb", "Sb", "Sb", "Sb", "Sb", "Ga", "Ga", "Ga", "Ga", "Ga", "Ga", "As", "As", "As", "As", "As", "As", "Ga", "Ga", "Ga", "Ga", "Ga", "Ga", "Ga", "Ga", "Ga", "Ga", "Ga", "Ga", "Ga", "Ga", "Ga", "Ga", "Ga", "Ga", "Ga", "Ga", "Ga", "Ga", "Ga", "Ga", "Ga", "Ga", "Ga", "Ga", "Ga", "Ga", "Ga", "Ga", "Ga", "Ga", "Ga", "Ga", "Ga", "Ga", "Ga", "Ga", "Ga", "Ga", "Ga", "Ga", "Ga", "Ga", "Ga", "Ga"], "cartesian_positions_angstrom": [[-4.479, 6.806, -18.635], [-5.285, 2.312, -16.938], [-6.912, -4.835, -17.43], [-6.176, -1.353, -16.672], [-8.34, 4.941, -16.896], [-8.773, 0.1, -15.814], [-1.785, -0.528, -16.463], [-3.432, 4.089, -15.824], [-4.124, 0.082, -15.884], [-11.274, -0.326, -16.375], [-9.241, -4.341, -15.739], [-5.378, -5.217, -15.276], [-4.281, 6.42, -14.856], [-4.898, -2.246, -14.609], [-4.791, 2.168, -14.387], [-7.673, -6.291, -14.704], [-7.697, -2.128, -14.683], [-7.328, 2.065, -14.423], [-4.188, 4.366, -13.2], [-12.466, 0.036, -13.282], [-4.188, -0.062, -13.217], [-8.285, -0.046, -13.199], [-8.313, -4.174, -13.217], [-4.239, -4.187, -13.115], [-2.067, 0.029, -11.901], [-10.391, -0.042, -11.851], [-2.077, 4.218, -11.86], [-6.281, 4.267, -11.795], [-6.233, -0.052, -11.763], [-6.298, -4.231, -11.711], [-2.11, 2.102, -10.501], [-10.408, -2.085, -10.439], [-2.081, -2.001, -10.433], [-6.26, 2.107, -10.454], [-10.449, 2.006, -10.411], [-6.266, -2.122, -10.368], [-8.386, -6.286, -8.877], [-4.159, 6.277, -8.872], [-4.17, 2.106, -8.878], [-8.346, 2.087, -8.861], [-8.358, -2.095, -8.823], [-4.155, -2.076, -8.838], [-8.352, -4.199, -7.279], [-8.348, 0.005, -7.27], [-8.346, 4.175, -7.276], [-4.179, 0.018, -7.28], [-4.176, 4.187, -7.286], [-0.005, -0.002, -7.276], [-10.439, -4.176, -5.906], [-10.439, 0.0, -5.906], [-6.264, -4.176, -5.906], [-6.264, 0.0, -5.906], [-6.264, 4.176, -5.906], [-2.088, 0.0, -5.906], [-2.088, 2.088, -4.532], [-10.439, -2.088, -4.532], [-10.439, 2.088, -4.532], [-6.264, -2.088, -4.532], [-6.264, 2.088, -4.532], [-6.264, 6.264, -4.532], [-8.351, -6.264, -2.952], [-8.351, -2.088, -2.952], [-8.351, 2.088, -2.952], [-4.176, -2.088, -2.952], [-4.176, 2.088, -2.952], [-4.176, 6.264, -2.952], [-8.351, -4.176, -1.374], [-8.351, 0.0, -1.374], [-8.351, 4.176, -1.374], [-4.176, 0.0, -1.374], [-4.176, 4.176, -1.374], [0.0, 0.0, -1.374], [-10.439, -4.176, -0.0], [-10.439, 0.0, -0.0], [-6.264, -4.176, -0.0], [-6.264, 0.0, -0.0], [-6.264, 4.176, -0.0], [-2.088, 0.0, -0.0], [-2.088, 2.088, 1.374], [-10.439, -2.088, 1.374], [-10.439, 2.088, 1.374], [-6.264, -2.088, 1.374], [-6.264, 2.088, 1.374], [-6.264, 6.264, 1.374], [-8.351, -6.264, 2.953], [-8.351, -2.088, 2.953], [-8.351, 2.088, 2.953], [-4.176, -2.088, 2.953], [-4.176, 2.088, 2.953], [-4.176, 6.264, 2.953], [-8.351, -4.176, 4.532], [-8.351, 0.0, 4.532], [-8.351, 4.176, 4.532], [-4.176, 0.0, 4.532], [-4.176, 4.176, 4.532], [0.0, 0.0, 4.532], [-10.439, -4.176, 5.905], [-10.439, 0.0, 5.905], [-6.264, -4.176, 5.905], [-6.264, 0.0, 5.905], [-6.264, 4.176, 5.905], [-2.088, 0.0, 5.905], [-2.076, 2.087, 7.288], [-10.446, -2.094, 7.284], [-10.432, 2.086, 7.276], [-6.264, -2.088, 7.279], [-6.267, 2.09, 7.279], [-6.266, 6.263, 7.288], [-8.351, -2.103, 8.851], [-8.352, 2.088, 8.86], [-4.176, 2.073, 8.851], [-4.183, -2.081, 8.867], [-8.329, -6.264, 8.862], [-4.179, 6.238, 8.87], [-8.361, -0.016, 10.418], [-4.192, 0.006, 10.459], [-8.333, -8.361, 10.427], [-4.182, -4.171, 10.441], [-4.176, 4.135, 10.45], [-8.313, -4.177, 10.454], [-10.424, -0.012, 11.803], [-6.303, -0.018, 11.836], [-2.062, 4.154, 11.803], [-6.235, -4.174, 11.876], [-2.071, -0.016, 11.798], [-6.282, 4.143, 11.807], [-10.476, -2.111, 13.179], [-6.197, -2.068, 13.268], [-6.468, 2.054, 13.224], [-1.999, 2.06, 13.165], [-10.432, 2.05, 13.224], [-2.077, -2.118, 13.157], [-4.316, 2.163, 14.405], [-4.178, 6.385, 14.529], [-8.232, -6.134, 14.739], [-8.496, 2.038, 14.784], [-3.901, -1.997, 14.784], [-6.309, -1.75, 15.877], [-8.608, -2.344, 14.856], [-4.268, 4.232, 15.932], [-6.306, 0.929, 15.931], [-2.282, 2.036, 15.849], [-9.016, -0.138, 16.386], [-4.613, -4.051, 16.121], [-2.988, -0.355, 16.483], [-1.586, 4.353, 16.476], [-6.997, -6.807, 17.296], [-2.751, 6.683, 16.86], [-5.192, -1.122, 18.166], [-5.5, 2.655, 17.715], [-7.311, -4.24, 16.375], [-8.708, -8.304, 16.033], [-6.538, 5.187, 17.159], [-8.508, 2.171, 17.537], [-7.784, -0.392, 18.701], [-8.869, -4.499, 18.682], [-7.438, 2.487, 19.873], [-0.995, -1.255, 18.197], [-11.877, 1.642, 19.779], [-2.938, 5.287, 19.055], [-4.562, -3.551, 18.822], [-3.587, 1.036, 18.537], [-13.331, -0.447, 20.531], [-4.717, 3.696, 20.122], [-6.799, -3.826, 19.924], [-5.747, 0.609, 20.202], [-1.911, 2.087, 20.086], [-6.858, 4.992, 20.661], [-8.957, -2.153, 20.172], [-9.514, 0.802, 20.434], [-11.596, -1.866, 21.717], [-3.736, 2.322, 22.106], [-11.005, 2.833, 22.006], [-4.786, -2.471, 22.436]]}}], "notes_on_the_results": {"notes": ["the chemical potentials given are in the middle of the range that the two crystals allow; the search could add or remove atoms at those, as if from a reservoir, and the interface energy includes what that gained; had the two crystals been their only source, with pure elements left over, the same cells would give about 0.8 J/m², or less if those elements reacted in turn", "at electron barriers under 0.19 eV the Fermi level is inside r²SCAN's own conduction band, whose electrons may hold the barrier up", "in cells 2 and 4 the thin contact has sheared, changed its structure or lost its order, as most atoms in its middle have left its crystal's sites, and the interface energy includes what that gained"]}, "run_times": ["structure search with the learned potential PET-MAD, 8 runs (87 to 189 atoms): 265 to 888 s each on 16 vCPUs (AMD EPYC, Intel Xeon).", "r²SCAN relaxation in our DFT code, 2 runs (87 to 156 atoms): 245 to 490 s each on 16 vCPUs (Intel Xeon).", "r²SCAN single point in our DFT code (156 atoms): 620 s on 60 vCPUs (AMD EPYC).", "r²SCAN single point in our DFT code (87 atoms): 119 s on 16 vCPUs (AMD EPYC).", "r²SCAN relaxation in our DFT code, 2 runs (174 to 189 atoms): 213 to 242 s each on 60 vCPUs (AMD EPYC).", "r²SCAN single point in our DFT code, 2 runs (174 to 189 atoms): 151 to 165 s each on 60 vCPUs (AMD EPYC)."]}